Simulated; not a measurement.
{"series": "H2O* → OH* + H* on Ru(10-15)", "what_changes": "the layer that covers the face", "about": "These values are gathered from the members' own records, and the series may have further members that aren't given here. A pair of members is compared in the methods that have both. The methods disagree on it if two put it in opposite orders, each by more than any stated margin, and it's otherwise too close to tell if one is within that margin. Signs are counted likewise. A percentage is null where the mean size is within the margin. Agreement between methods doesn't show that they're right.", "quantities": [{"quantity": "the top above the free molecule, in eV", "methods_and_checks": ["Plane-wave PAW DFT. rev-vdW-DF2 made the structures and vibrations, from starts that learned potentials proposed, and r²SCAN+rVV10, optB88-vdW and RPBE are single points on those structures. optB88-vdW is close kin to rev-vdW-DF2, so their agreement shows little. RPBE has no dispersion, so it binds large fragments too weakly, to the slab and to each other. A star marks what is adsorbed. Energies are electronic, with no zero-point energy unless they say so. PET-MAD ran with D3 dispersion. A covered cell keeps its whole layer, and no barrier to getting through that is counted. Against 15 barriers of small molecules on Ru, Rh, Ir and NiAl, derived from measurements (three are those of functionals that match molecular beams, one of them RPBE), the mean absolute error was 0.41 eV (46% of the mean size) in rev-vdW-DF2, 0.50 (55%) in r²SCAN+rVV10, 0.35 (39%) in optB88-vdW and 0.16 (18%) in RPBE. On average rev-vdW-DF2 put the 7 from the gas 0.56 eV (77%) too low, the 5 splittings on the surface 0.29 eV (31%) too low and the 3 recombinations 0.28 eV (22%) too high. In rev-vdW-DF2, 29 differences between them of over 0.2 eV (0.87 on average) were 58% off, and 86% had the right sign. So rev-vdW-DF2 missed our pass mark (0.2 eV and 25%, with differences under 50% off and 85% right in sign). RPBE met it. Trends between faces are barely tested. No measured case had a halogen, a precursor or a large ligand, or was on Mo or a silicide. That check is of clean faces. Among spectators only two values were checked, water's binding among O on Ru and CO's barrier to burning among O on Rh (with 0.44 of a layer, against the measured 0.5), and the mean absolute error was 0.18 eV (20% of the mean size) in rev-vdW-DF2, 0.33 (37%) in r²SCAN+rVV10, 0.18 (21%) in optB88-vdW and 0.27 (30%) in RPBE. These are too few for a pass."], "members": [{"member": "none", "rev-vdW-DF2": -0.34, "r²SCAN+rVV10": -0.46, "optB88-vdW": -0.28, "RPBE": 0.29}, {"member": "cymene*, 1 in the cell, or 0.6 a nm² (cymene is p-cymene, C10H14)", "note": "Its own record lists doubts.", "rev-vdW-DF2": -0.13, "r²SCAN+rVV10": -0.23, "optB88-vdW": -0.18, "RPBE": 0.62}, {"member": "chd*, 2 in the cell, or 1.2 a nm² (chd is 1,3-cyclohexadiene, C6H8)", "note": "Its own record lists doubts.", "rev-vdW-DF2": -0.07, "r²SCAN+rVV10": -0.14, "optB88-vdW": -0.04, "RPBE": 0.53}, {"member": "dmbd*, 2 in the cell, or 1.2 a nm² (dmbd is 2,3-dimethylbutadiene, C6H10)", "note": "Its own record lists doubts.", "rev-vdW-DF2": -0.34, "r²SCAN+rVV10": -0.46, "optB88-vdW": -0.29, "RPBE": 0.29}, {"member": "dmpd*, 2 in the cell, or 1.2 a nm² (dmpd is 2,4-dimethylpentadienyl, C7H11)", "note": "Its own record lists doubts.", "rev-vdW-DF2": -0.23, "r²SCAN+rVV10": -0.35, "optB88-vdW": -0.19, "RPBE": 0.38}, {"member": "(Cp)*, 3 in the cell, or 1.8 a nm² (Cp is cyclopentadienyl, C5H5)", "note": "Its own record lists doubts.", "rev-vdW-DF2": -0.06, "r²SCAN+rVV10": -0.11, "optB88-vdW": -0.03, "RPBE": 0.53}, {"member": "(EtCp)*, 3 in the cell, or 1.8 a nm² (EtCp is ethylcyclopentadienyl, C7H9)", "note": "Its own record lists doubts.", "rev-vdW-DF2": -0.1, "r²SCAN+rVV10": -0.2, "optB88-vdW": -0.13, "RPBE": 0.58}, {"member": "PhEt*, 3 in the cell, or 1.8 a nm² (PhEt is ethylbenzene, C8H10)", "note": "Its own record lists doubts.", "rev-vdW-DF2": 0.06, "r²SCAN+rVV10": -0.03, "optB88-vdW": 0.05, "RPBE": 0.41}, {"member": "acac*, 3 in the cell, or 1.8 a nm² (acac is acetylacetonate, C5H7O2)", "note": "Its own record lists doubts.", "rev-vdW-DF2": -0.15, "r²SCAN+rVV10": -0.24, "optB88-vdW": -0.15, "RPBE": 0.48}, {"member": "tmm*, 3 in the cell, or 2.2 a nm² (tmm is trimethylenemethane, C4H6)", "note": "Its own record lists doubts.", "rev-vdW-DF2": 0.05, "r²SCAN+rVV10": -0.01, "optB88-vdW": 0.08, "RPBE": 0.65}, {"member": "Me-amd*, 4 in the cell, or 2.4 a nm² (Me-amd is N,N'-dimethylacetamidinate, C4H9N2)", "note": "Its own record lists doubts.", "rev-vdW-DF2": 0.0, "r²SCAN+rVV10": -0.08, "optB88-vdW": 0.04, "RPBE": 0.62}, {"member": "C2H5*, 8 in the cell, or 5.9 a nm²", "note": "Its own record lists doubts. ", "rev-vdW-DF2": 0.28, "r²SCAN+rVV10": 0.14, "optB88-vdW": 0.35, "RPBE": 1.22}, {"member": "O*, 12 in the cell, or 8.9 a nm²", "note": "Its own record lists doubts. ", "rev-vdW-DF2": 0.5, "r²SCAN+rVV10": 0.41, "optB88-vdW": 0.51, "RPBE": 1.16}, {"member": "O*, 18 in the cell, or 13.3 a nm²", "note": "Its own record lists doubts. ", "rev-vdW-DF2": 1.32, "r²SCAN+rVV10": 1.4, "optB88-vdW": 1.3, "RPBE": 1.87}], "agreement": {"margin": 0.05, "all methods but RPBE": {"on_each_member's_sign": {"agree": 9, "disagree": 0, "too_close_to_tell": 5}, "on_each_pair's_order": {"agree": 78, "disagree": 0, "too_close_to_tell": 13}}, "all methods": {"on_each_member's_sign": {"agree": 3, "disagree": 9, "too_close_to_tell": 2}, "on_each_pair's_order": {"agree": 64, "disagree": 9, "too_close_to_tell": 18}}, "r²SCAN+rVV10 against rev-vdW-DF2": {"on_each_member's_sign": {"agree": 11, "disagree": 0, "too_close_to_tell": 3}, "on_each_pair's_order": {"agree": 80, "disagree": 0, "too_close_to_tell": 11}, "mean_difference": -0.0821, "mean_absolute_difference_as_percent_of_the_mean_size": 36.1, "mean_absolute_difference_in_changes_between_members_as_percent_of_their_mean_size": 12.2}, "optB88-vdW against rev-vdW-DF2": {"on_each_member's_sign": {"agree": 9, "disagree": 0, "too_close_to_tell": 5}, "on_each_pair's_order": {"agree": 79, "disagree": 0, "too_close_to_tell": 12}, "mean_difference": 0.0179, "mean_absolute_difference_as_percent_of_the_mean_size": 12.9, "mean_absolute_difference_in_changes_between_members_as_percent_of_their_mean_size": 10.0}, "RPBE against rev-vdW-DF2": {"on_each_member's_sign": {"agree": 4, "disagree": 8, "too_close_to_tell": 2}, "on_each_pair's_order": {"agree": 67, "disagree": 9, "too_close_to_tell": 15}, "mean_difference": 0.631, "mean_absolute_difference_as_percent_of_the_mean_size": 243.5, "mean_absolute_difference_in_changes_between_members_as_percent_of_their_mean_size": 29.7}}}]}